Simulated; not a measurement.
{"formula": "Ge4TeSe3", "space_group": "R3m", "property": "doping limits", "method": {"name": "r²SCAN+rVV10 supercells of the charged native defects, at one k-point, corrected for their size, and set against HSE06's band edges, with the energies of some that come near setting a limit from a larger supercell of 96 atoms", "program": "VASP 6.6.1, with our DFT code for the band edges and the permittivity, and pydefect 0.10.1 for the correction", "known_error": "Where two crystals' limits differed by 0.75 eV or more, the one with the lower value had reached the higher measured carrier density in 26 of 26 p-type pairs, mostly against three oxides, and 36 of 47 n-type ones, and in wide gaps the limits can be too hopeful by 0.7 eV or more."}, "notes": ["A limit is the Fermi level at which the first of these native defects costs nothing, and says nothing of whether a dopant dissolves or is shallow.", "The remaining notes are on the crystal's structure and ground state.", "The ground state's two gaps alone don't show whether spin–orbit coupling has inverted the bands.", "With spin–orbit coupling a gap in r²SCAN+rVV10 is usually too narrow, unless the bands are inverted, so it needn't be nearer the real one than the gap without."], "caution": "Some of these results are doubtful; see the notes after them.", "values": {"host_band_gap_eV": 0.36, "p_type_limit_above_valence_band_eV": -0.7, "n_type_limit_below_conduction_band_eV": null, "growth_for_these_limits": "the best for each doping"}, "structure": {"cell": {"a": 7.955, "c": 10.702}, "sites": [["Ge", "3a", 0, 0, 0], ["Ge", "9b", 0.1599, 0.8401, 0.3338], ["Te", "3a", 0, 0, 0.5296], ["Se", "9b", 0.1672, 0.8328, 0.8763]], "relaxed_in": "r²SCAN+rVV10", "starting_structure": "an ordered model of a disordered alloy, made by putting other elements into a structure from the Materials Project or the Crystallography Open Database and relaxing it with the learned potential PET-OMat"}, "ground_state": {"method": "r²SCAN+rVV10", "program": "our DFT code", "energy_above_hull_meV_per_atom": 65, "magnetic_order": "none"}, "notes_on_the_results": {"notes": ["The limits are from vacancies of Ge, Te and Se; interstitial Ge, Te and Se; the antisites Se on Ge, Te on Ge, Ge on Se and Ge on Te. Net charges are in brackets, with any spin. With its electrons paired, each is taken at its usual charges. Unpaired electrons are tried where one of those states has a level for them. A listed state needn't be the defect's stable one anywhere in the gap, and at a high charge may include carriers that the host traps beside it. The supercell has 48 atoms, and its images lie 9.9 Å apart. There, at one mean-value k-point, away from Γ, VASP relaxed 39 defect structures with PBEsol, and then, with r²SCAN+rVV10, each defect's best at each charge that it held. A relaxation stops, often at its first step in the second functional, once it is predicted to gain under 4 meV more in the first or 8 meV in the second, and that gain is counted. One that runs out of steps may have up to 50 meV left. The size correction (after Kumagai and Oba) uses a static permittivity of 30 to 68 by axis, from our DFT code's perturbation theory with r²SCAN. That functional gives this crystal a direct gap of only 0.25 eV, so the permittivity is a rough one, from a coarse k-mesh that avoids the points of high symmetry.", "Aligned by the mean electrostatic potential, HSE06's valence-band top lies 0.03 eV below r²SCAN+rVV10's, and its conduction-band bottom 0.11 eV above r²SCAN+rVV10's, whose gap is 0.22 eV with the supercell's settings. These values leave out spin–orbit coupling, which narrows the ground state's gap by 0.11 eV. The chemical potentials are bounded by the crystal's competing phases, calculated in our DFT code with r²SCAN+rVV10 at 0 K. Any lower form of its own formula is ignored. These energies put the crystal 65 meV per atom above its competing phases of other formulas, so it is taken as level with them, which narrows the chemical potentials' range or fixes them. No growth is in equilibrium with so unstable a crystal. Its own atoms' chemical potentials are on average 0.07 eV higher than those that are used, and one element's may be many times that, which could shift a limit either way.", "With r²SCAN+rVV10, VASP also relaxed the defects that come within 0.2 eV of setting the p-type limit in a larger supercell, of 96 atoms whose images lie 14.1 Å apart, and corrected them likewise. That changed their energies by +0.31 eV for the Te vacancy (2+), +0.80 eV for Se on Ge (2+), +0.49 eV for Te on Ge (2+) and +0.77 eV for interstitial Ge (2+). The results include those changes, while the structures and the other defects' energies are the first cell's. The first cell alone gave a p-type limit of −0.51 eV. In our tests, doubling the cell once more moved such defects' pinning levels by 0.03 eV on average, either way, and by 0.16 at most.", "p-type limit: −0.70 eV, counted from the valence-band top into the gap, and so inside the band. Only with the Fermi level there would the Te vacancy (2+) cost nothing. This is with chemical potentials, counted from the elements at 0 K, of −0.07 eV for Ge, −0.07 eV for Te and −0.42 eV for Se, in equilibrium with solid GeSe from Alexandria, solid GeTe from Alexandria and solid GeSe₂ from the Materials Project. The limit depends on how stable solid GeTe really is, for which only a predicted structure was used.", "In that growth, with the Fermi level at the valence-band top, the formation energies, in the order in which the donors would pin it, are 1.40 eV for the Te vacancy (2+), 1.51 eV for Te on Ge (2+), 1.71 eV for Se on Ge (2+), 0.92 eV for Te on Ge (+, spin 1/2), 2.15 eV for the Se vacancy (2+), 2.36 eV for interstitial Ge (2+), 1.22 eV for the Te vacancy (+, spin 1/2) and 1.71 eV for interstitial Ge (+, spin 1/2). Where a defect costs more at a greater charge, by these energies it never takes that charge with the Fermi level in the gap. Around the Te vacancy (2+), its 6 nearest Ge (at first 2.81 to 3.04 Å away) move by up to 0.2 Å outwards and 0.2 Å inwards.", "n-type limit: not settled, since the whole cell rearranged around interstitial Se (2−) and interstitial Te (2−), which might pin first. The structures that did settle put it at 0.52 eV or more, counted from the conduction-band bottom into the gap. With the Fermi level at that value, the Ge vacancy (2−) costs nothing. This is with chemical potentials, counted from the elements at 0 K, of 0.00 eV for Ge, −0.14 eV for Te and −0.48 eV for Se, in equilibrium with elemental Ge, solid GeSe from Alexandria and solid GeTe from Alexandria.", "In that growth, with the Fermi level at the conduction-band bottom, the formation energies, in the order in which the acceptors would pin it, are −1.05 eV for the Ge vacancy (2−), −0.11 eV for the Te vacancy (3−, spin 1/2), 0.03 eV for the Se vacancy (3−, spin 1/2), 0.09 eV for the Se vacancy (2−), 0.11 eV for Ge on Te (2−), 0.27 eV for the Te vacancy (2−), 0.53 eV for Ge on Se (2−) and 0.57 eV for the Se vacancy (−, spin 1/2). Around the Ge vacancy (2−), its 6 nearest Se (at first 2.66 to 3.21 Å away) move by up to 0.5 Å outwards and 0.1 Å inwards.", "The Se vacancy (+), interstitial Ge (4+), interstitial Ge (3+), Se on Ge (+) and the Te vacancy (−) are left out, since each doesn't hold that charge here, and takes electrons from the valence band or from distant atoms. A hole or an electron in a wide orbital that is made of a band's own states is taken to move with that band's edge from r²SCAN to HSE06. The formation energies above include that change, which is 0.03 eV for the Te vacancy (+, spin 1/2), 0.03 eV for interstitial Ge (+, spin 1/2), 0.13 eV for Se on Ge (2+), 0.13 eV for Te on Ge (2+), 0.10 eV for Te on Ge (+, spin 1/2), 0.03 eV for the Se vacancy (−, spin 1/2) and 0.03 eV for the Se vacancy (3−, spin 1/2). Far inside a band, a charge state that wasn't calculated can form first. So may one that the defect doesn't hold at the band's edge. Such a limit can therefore be too hopeful, by up to about 1 eV.", "The remaining notes are on the crystal's structure and ground state.", "In r²SCAN+rVV10, a gap as narrow as this crystal's is often half the real one, or less."]}, "run_times": {"this_property": ["Our DFT code, r²SCAN single point, 2 runs (8 atoms): 5 s (54 k-points) and 8 s (200 k-points) on 4 vCPUs (AMD EPYC).", "Our DFT code, r²SCAN single point with band energies, 5 runs (8 atoms): from 7 s (112 k-points, bands at 27 k-points) to 14 s (112 k-points, bands at 101 k-points) on 4 vCPUs (AMD EPYC), summing to 44 s.", "Our DFT code, HSE06 single point with band energies, 3 runs (8 atoms, 108 k-points, bands at 3 k-points): 64 to 75 s each on 16 vCPUs (AMD EPYC), summing to 3.5 min.", "Our DFT code, r²SCAN DFPT permittivity and Born charges with their ground state (8 atoms, 50 k-points): 2.8 min on 4 vCPUs (AMD EPYC).", "Our DFT code, r²SCAN DFPT Γ-point phonons with their ground state (8 atoms, 50 k-points): 23 s on 16 vCPUs (AMD EPYC).", "pydefect, finite-size charge corrections, 59 runs: 2 to 4 s each on 4 vCPUs, summing to 2.1 min.", "Its runs, timed or not, include those on the perfect crystal, and any on an element, but not those behind its hull of competing phases."]}}